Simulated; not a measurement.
{"material": "amorphous SiO₂/largely crystalline HfO₂ with an oxide layer of 50% Mg and 50% W, at 3.6×10¹⁴ cations/cm²", "family": "thinner and thicker dipole layers between amorphous silica and largely crystalline hafnia", "design": {"dopant": "Mg", "codopant": "W", "share": 50, "cations": 4}, "added_cations_1e14_per_cm2": {"Mg": 1.81, "W": 1.81}, "method": "Learned potentials made this structure. NEP89 quenched the two films, and PET-MAD relaxed them, and then, with every mass set to 25 u, melted the middle of the stack at 5000 K, held it at 3200 K for 4.5 ps, cooled it to 1400 K in 9 ps and then to 100 K, and relaxed it. r²SCAN at 500 eV (PAW, Γ point, dipole correction) then relaxed it for up to 12 steps, towards 0.12 eV/Å. Atoms tagged 0 stayed where the potentials put them, and those tagged 2 moved as one body. The undoped stacks' and crystalline oxides' values were calculated beforehand in the DFT code, with the same PAW files. A threshold shift is the vacuum step of a blank, which is the same stack with a layer of HfO₂, less this stack's. The blank's layer has as many cations as this one. What HSE06 adds to the blank is taken from a blank with eight. No cell was tested for whether bonds still join the silica to the hafnia.", "check_against_measurements": "At this dose the method failed its check. With La, Al and Y, mean shifts from the blank were 0.165 V off, where predicting no shift gives 0.166, though the three came out in the measured order. From the stack with no layer, which wasn't the check's zero, they were 0.05 V off. The measured values were interpolated or scaled from other doses, and the other elements and quantities are unchecked at this one. Measured with Mg alone, in other stacks: −0.2 V (Ritzenthaler et al., ICICDT 2015) and −0.5 V (Sato et al., VLSI Symposium 2008), both at unknown doses. No measured shift was compared for W.", "limits": "There is no silicon channel, gate metal or fixed charge, and the layer was put at the interface by hand. The potentials have no explicit long-range electrostatics. PET-MAD's energies favour large dipoles more than r²SCAN's do, so it probably exaggerates differences between layers. The slab's free faces can set its gap. The melt's height is fixed by an assumed volume for each oxide, which the added thickness mostly repeats.", "note": "This is one small glass. Its step scatters from glass to glass by 0.6 to 1.2 V, depending on the layer, so only the mean of many is a prediction. A state's shares are as the DFT code divides it among the atoms, and another division would give other shares.", "zero_of_the_shifts": "The blank only adds HfO₂ to HfO₂, which should shift nothing, yet its vacuum step lies 0.21 ± 0.05 V from that of the stack with no layer, for an unknown cause. So the zero of these shifts is unsure by about that much, and those from the blank were mostly more negative than the measured ones.", "threshold_shift_of_all_cells_V": {"mean": -0.209, "standard_error": 0.069, "cells": 128, "mean_from_the_stack_with_no_layer": 0.004}, "r2SCAN": {"vacuum_step_hafnia_less_silica_eV": 0.08, "slab_gap_eV": 3.37, "highest_filled_state_shares": {"O": 0.95, "Si": 0.0, "Hf": 0.05, "Mg": 0.0, "W": 0.0}, "lowest_empty_state_shares": {"O": 0.38, "Si": 0.0, "Hf": 0.09, "Mg": 0.0, "W": 0.53}, "threshold_shift_V": -2.397, "largest_force_left_eV_per_angstrom": 1.22, "dopants": {"Mg": {"effective_coordination_number": 3.12, "oxygen_bond_angstrom": 2.0, "share_of_its_oxygens_on_Si": 1.0, "share_of_its_oxygens_on_Hf": 0.29}, "W": {"effective_coordination_number": 4.74, "oxygen_bond_angstrom": 1.853, "share_of_its_oxygens_on_Si": 0.0, "share_of_its_oxygens_on_Hf": 0.9}}, "Si_O_Si_bridges": 43, "oxygens_on_one_Si": 10, "O_O_bonds": 0}, "structure_from_the_learned_potentials": {"cell_angstrom": [10.5, 10.5, 28.0], "elements": "O O Si O Si O O O O O Si Si O O O O O O O Si O O Si O O O O O Si O O O O Si O Si O Si O O Si O O O Si O O O Si O Si Si Si Si Si O O O O O O O O O Si Si Si Si O Si O Si Hf O O O Hf Hf O O O O O O Hf Hf O O O O O O O O O O O O O O O Hf Hf O O Hf Hf O O Hf Hf O O O Hf O O Hf Hf Hf O Hf O O O O O Hf O O Hf Hf O Hf O O O O Hf Hf O O Hf Hf O O O O O Mg O W O Mg O W", "tags": "000100110111100000111011001101010000010101100100101111111100111110000000112212212121222121111221222222112111122221221122112121122211211112121112111111111111", "positions_angstrom": [[3.497, 2.172, 6.127], [4.709, 10.22, 8.454], [0.591, 2.062, 8.489], [7.434, 2.596, 8.924], [2.102, 1.363, 6.137], [1.678, 7.81, 5.029], [0.693, 2.272, 10.104], [2.608, 3.383, 11.688], [9.574, 1.588, 8.145], [8.779, 1.218, 10.516], [6.886, 3.968, 9.515], [9.314, 5.11, 11.185], [5.7, 4.024, 10.566], [1.025, 2.388, 5.472], [9.637, 4.157, 6.22], [4.038, 8.484, 5.681], [7.383, 0.137, 8.096], [5.687, 0.768, 6.287], [4.999, 7.559, 10.336], [5.117, 7.672, 11.941], [10.389, 5.78, 10.061], [10.448, 8.305, 8.762], [4.787, 0.996, 9.481], [8.063, 4.719, 10.318], [1.365, 6.654, 7.41], [8.922, 6.267, 7.841], [8.351, 7.527, 10.09], [2.32, 7.76, 9.678], [2.509, 8.99, 5.787], [8.919, 9.125, 12.026], [2.26, 10.498, 5.262], [3.406, 1.251, 10.317], [4.19, 7.248, 8.058], [8.236, 1.189, 8.964], [9.948, 6.637, 5.494], [6.011, 10.142, 7.428], [7.526, 5.428, 5.8], [3.742, 6.934, 9.562], [5.747, 3.474, 6.202], [2.854, 9.202, 14.515], [4.978, 2.168, 6.742], [4.747, 2.418, 12.369], [9.901, 3.671, 11.716], [4.911, 2.234, 8.385], [9.001, 5.64, 6.349], [2.876, 0.691, 12.825], [5.216, 6.1, 6.162], [1.629, 1.094, 7.686], [9.968, 2.079, 11.241], [0.963, 3.523, 7.849], [3.794, 9.998, 13.497], [9.526, 6.996, 9.133], [6.719, 10.426, 14.768], [3.328, 1.885, 11.822], [8.23, 7.698, 11.715], [3.356, 5.433, 10.076], [4.352, 6.41, 12.529], [4.373, 9.048, 12.324], [6.573, 4.87, 8.255], [2.074, 9.091, 7.34], [7.735, 0.515, 13.482], [7.116, 8.909, 14.913], [10.159, 1.12, 12.503], [6.031, 0.804, 10.456], [9.235, 10.347, 13.064], [6.244, 4.941, 6.648], [4.938, 7.596, 6.69], [1.471, 7.997, 8.335], [6.199, 8.6, 6.962], [1.042, 6.544, 5.811], [1.518, 5.007, 5.527], [0.704, 3.779, 6.247], [0.994, 9.934, 15.592], [9.878, 7.483, 17.87], [6.39, 6.535, 21.156], [9.89, 4.012, 20.966], [6.374, 4.595, 18.463], [8.14, 5.42, 21.448], [8.136, 9.299, 22.902], [7.871, 0.135, 19.192], [6.39, 4.011, 20.964], [10.198, 4.846, 16.882], [2.89, 6.534, 21.157], [5.254, 0.168, 13.982], [4.639, 5.421, 21.448], [1.138, 0.172, 21.434], [8.143, 6.86, 22.968], [9.689, 2.147, 18.325], [9.889, 1.292, 21.148], [6.766, 0.868, 16.043], [1.758, 3.186, 18.109], [8.997, 6.305, 12.239], [3.891, 0.766, 17.475], [4.637, 9.3, 22.905], [4.64, 6.859, 22.971], [4.014, 4.009, 17.177], [6.387, 9.263, 20.952], [4.638, 4.046, 22.917], [9.89, 6.537, 21.146], [4.637, 1.604, 22.962], [9.89, 9.266, 20.95], [6.39, 8.009, 22.538], [2.812, 4.852, 18.655], [6.298, 2.649, 18.26], [2.89, 9.261, 20.951], [6.677, 7.455, 16.265], [9.822, 0.266, 18.638], [1.249, 0.036, 19.288], [4.704, 5.278, 19.366], [1.138, 5.42, 21.446], [9.89, 8.008, 22.533], [1.14, 4.046, 22.918], [1.139, 1.604, 22.964], [3.266, 5.386, 14.905], [2.89, 8.009, 22.539], [2.888, 1.287, 21.146], [0.825, 7.406, 15.327], [6.212, 0.743, 17.985], [9.889, 2.753, 22.546], [6.389, 2.753, 22.544], [6.733, 6.742, 18.199], [2.906, 7.344, 15.861], [8.138, 4.046, 22.92], [6.204, 5.021, 16.35], [2.888, 4.01, 20.963], [4.915, 10.326, 19.388], [2.348, 6.208, 17.317], [4.638, 0.171, 21.432], [1.134, 6.859, 22.968], [6.389, 1.287, 21.15], [4.443, 4.491, 11.941], [2.887, 2.25, 16.721], [8.139, 1.604, 22.966], [3.038, 9.712, 18.694], [4.004, 7.953, 18.833], [8.253, 4.813, 19.176], [0.998, 5.308, 19.413], [1.138, 9.299, 22.904], [10.077, 3.992, 18.771], [8.139, 0.174, 21.433], [10.028, 10.062, 16.886], [1.573, 1.274, 15.644], [5.858, 8.237, 19.186], [2.889, 2.753, 22.542], [10.104, 9.739, 14.206], [4.149, 2.727, 15.103], [8.509, 6.687, 15.594], [4.856, 7.317, 15.643], [2.257, 8.989, 16.992], [6.183, 1.132, 12.302], [5.563, 4.475, 13.709], [4.719, 4.431, 15.322], [6.718, 7.699, 12.245], [1.713, 4.384, 10.15], [6.307, 9.112, 17.468], [10.084, 6.589, 16.431]]}, "structure_after_r2SCAN": {"cell_angstrom": [10.5, 10.5, 28.0], "elements": "O O Si O Si O O O O O Si Si O O O O O O O Si O O Si O O O O O Si O O O O Si O Si O Si O O Si O O O Si O O O Si O Si Si Si Si Si O O O O O O O O O Si Si Si Si O Si O Si Hf O O O Hf Hf O O O O O O Hf Hf O O O O O O O O O O O O O O O Hf Hf O O Hf Hf O O Hf Hf O O O Hf O O Hf Hf Hf O Hf O O O O O Hf O O Hf Hf O Hf O O O O Hf Hf O O Hf Hf O O O O O Mg O W O Mg O W", "tags": "000100110111100000111011001101010000010101100100101111111100111110000000112212212121222121111221222222112111122221221122112121122211211112121112111111111111", "positions_angstrom": [[3.497, 2.172, 6.127], [4.709, 10.22, 8.454], [0.591, 2.062, 8.489], [7.447, 2.609, 8.956], [2.102, 1.363, 6.137], [1.678, 7.81, 5.029], [0.756, 2.258, 10.109], [2.808, 3.313, 11.893], [9.574, 1.588, 8.145], [8.828, 1.187, 10.507], [6.868, 3.98, 9.544], [9.334, 5.098, 11.168], [5.688, 4.005, 10.619], [1.025, 2.388, 5.472], [9.637, 4.157, 6.22], [4.038, 8.484, 5.681], [7.383, 0.137, 8.096], [5.687, 0.768, 6.287], [5.016, 7.539, 10.33], [5.244, 7.671, 11.914], [10.368, 5.786, 10.046], [10.448, 8.305, 8.762], [4.845, 0.988, 9.51], [8.04, 4.743, 10.346], [1.365, 6.654, 7.41], [8.922, 6.267, 7.841], [8.406, 7.572, 10.12], [2.342, 7.784, 9.667], [2.509, 8.99, 5.787], [9.177, 9.033, 12.159], [2.26, 10.498, 5.262], [3.528, 1.26, 10.446], [4.19, 7.248, 8.058], [8.236, 1.189, 8.964], [9.948, 6.637, 5.494], [6.011, 10.142, 7.428], [7.526, 5.428, 5.8], [3.741, 6.914, 9.57], [5.747, 3.474, 6.202], [3.197, 8.99, 14.644], [4.978, 2.168, 6.742], [4.994, 2.32, 12.507], [9.917, 3.641, 11.677], [4.911, 2.234, 8.385], [9.001, 5.64, 6.349], [3.094, 0.627, 12.999], [5.216, 6.1, 6.162], [1.629, 1.094, 7.686], [10.011, 2.041, 11.246], [0.963, 3.523, 7.849], [4.007, 9.892, 13.607], [9.539, 6.989, 9.142], [6.908, 10.203, 14.919], [3.542, 1.822, 11.991], [8.361, 7.703, 11.751], [3.356, 5.425, 10.063], [4.568, 6.386, 12.562], [4.494, 9.039, 12.324], [6.573, 4.87, 8.255], [2.074, 9.091, 7.34], [7.934, 0.297, 13.646], [7.142, 8.635, 15.066], [10.23, 1.095, 12.507], [6.113, 0.771, 10.46], [9.479, 10.273, 13.19], [6.244, 4.941, 6.648], [4.938, 7.596, 6.69], [1.471, 7.997, 8.335], [6.199, 8.6, 6.962], [1.042, 6.544, 5.811], [1.518, 5.007, 5.527], [0.704, 3.779, 6.247], [1.288, 9.834, 15.801], [10.547, 7.48, 18.412], [6.683, 6.293, 21.431], [10.183, 3.77, 21.242], [6.656, 4.389, 18.679], [8.433, 5.178, 21.724], [8.428, 9.057, 23.177], [8.15, -0.062, 19.398], [6.683, 3.769, 21.24], [10.455, 4.78, 17.264], [3.182, 6.293, 21.433], [5.474, 0.034, 14.083], [4.932, 5.179, 21.723], [1.431, -0.07, 21.709], [8.436, 6.618, 23.244], [10.063, 1.929, 18.593], [10.182, 1.05, 21.423], [6.992, 0.592, 16.234], [2.216, 3.065, 18.342], [9.048, 6.272, 12.257], [4.238, 0.666, 17.756], [4.93, 9.058, 23.181], [4.932, 6.618, 23.247], [4.301, 4.172, 17.335], [6.68, 9.021, 21.228], [4.931, 3.804, 23.193], [10.183, 6.296, 21.422], [4.93, 1.362, 23.238], [10.183, 9.024, 21.226], [6.683, 7.768, 22.814], [3.076, 4.803, 18.873], [6.503, 2.443, 18.448], [3.182, 9.019, 21.227], [7.039, 7.212, 16.55], [10.125, 0.048, 18.911], [1.545, -0.187, 19.55], [4.992, 5.076, 19.631], [1.431, 5.178, 21.722], [10.183, 7.766, 22.809], [1.433, 3.804, 23.194], [1.432, 1.362, 23.24], [3.398, 5.252, 14.958], [3.182, 7.767, 22.814], [3.181, 1.045, 21.422], [1.107, 7.46, 15.6], [6.496, 0.518, 18.213], [10.182, 2.512, 22.822], [6.682, 2.511, 22.82], [7.035, 6.537, 18.496], [3.197, 7.211, 16.039], [8.431, 3.804, 23.196], [6.686, 4.804, 16.553], [3.18, 3.769, 21.238], [5.22, 10.072, 19.635], [2.333, 6.125, 17.438], [4.93, -0.071, 21.708], [1.427, 6.617, 23.244], [6.682, 1.046, 21.426], [4.658, 4.435, 12.214], [3.353, 2.192, 16.931], [8.432, 1.362, 23.242], [3.327, 9.565, 18.914], [4.23, 7.731, 18.991], [8.518, 4.563, 19.45], [1.287, 5.111, 19.686], [1.431, 9.057, 23.18], [10.346, 3.792, 19.069], [8.432, -0.068, 21.708], [10.365, 9.925, 17.113], [2.044, 1.134, 15.934], [6.079, 8.001, 19.448], [3.182, 2.511, 22.818], [10.452, 9.814, 14.314], [4.624, 2.809, 15.358], [9.016, 6.811, 16.206], [5.155, 6.624, 15.986], [2.667, 8.921, 17.142], [6.375, 0.937, 12.362], [5.842, 4.546, 13.862], [5.041, 4.572, 15.534], [6.836, 7.81, 12.208], [1.932, 4.192, 10.312], [6.527, 8.848, 17.693], [10.656, 6.568, 16.97]]}, "run_times": ["melt and quench of 2 cells with the learned potential PET-MAD, 64 runs (156 atoms): 2,168 to 6,032 s each on 4 vCPUs (AMD EPYC, Intel Xeon).", "r²SCAN relaxation, 128 runs (156 atoms): 76 to 901 s each on 16 vCPUs (AMD EPYC, Intel Xeon).", "HSE06 single point, 4 runs (156 atoms): 387 to 695 s each on 16 vCPUs (AMD EPYC)."]}